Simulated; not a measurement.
{"material": "amorphous Ta₈₀Hf₂₀ oxide", "nominal_atomic_percent": {"Hf": 5.88, "O": 70.59, "Ta": 23.53}, "how_its_cells_were_made": "The learned potential PET-MAD-S 1.6 cooled 6 melts of about 102 atoms (starting temperature 4200 to 4500 K) at 92 to 98 K/ps, with its pressure corrected to DFT's, to 45% of their starting temperature, and then to 300 K in a few ps. VASP, in r²SCAN+rVV10 without spin, then relaxed each glass's atoms and volume at 0 K. Springs kept the hot anions from pairing. So fast a quench leaves more disorder than a real glass has, and the composition may really crystallise or unmix.", "cells": 6, "density": {"method": "The volume that VASP's r²SCAN+rVV10 gave after the learned potential's quench.", "known_error": "It was 4% from the measured density (root mean square) in 45 oxide glasses and dense films.", "g_per_cm3": 7.86}, "thermal_conductivity": {"method": "Calculated by the harmonic theory of Allen and Feldman, in r²SCAN+rVV10 without spin, by our plane-wave PAW DFT code. That relaxed each cell's atoms again at its volume, to 0.003 eV/Å, and found its force constants by perturbation theory, at 500 eV and Γ. They were interpolated to 4×4×4 wavevectors, with the long-ranged forces of the Born charges. A mode's diffusivity sums its couplings to the others by the heat flux, and we gave that sum's delta function a Gaussian's standard deviation of 1.1 meV, which is four spacings of the lower half of the modes. The modes have Bose–Einstein statistics, and the structure is frozen at every temperature. Anharmonicity, the long free paths of sound waves, any electrons' heat and a film's interfaces are left out.", "known_error": "It usually reads low, and it failed its check on films. For about 55 bulk oxide glasses at room temperature, it gave a median 0.8 of the measured value, and 0.65 to 1.1 for eight in ten. About a quarter of those were measured as diffusivities, which we multiplied by our own heat capacities. For 19 oxide and nitride films the median was 0.8 too, but that range was 0.5 to 1.6, and it predicted the changes between one laboratory's films no better than assuming none. In–Zn and In–Ga–Zn oxides read 0.45 to 0.75, and no oxide of Hf or Zr could be checked. Other temperatures are nearly unchecked, and the cold values can be much lower still, as Si₃N₄'s was at 100 K.", "numerical_tests": "In tests on three to fourteen oxide cells each, other k-points, a higher cutoff or HSE06 moved the value at 300 K by under 2%. Twice the atoms moved Al₂O₃'s by 2%, and SiO₂'s by −1 ± 8%. VASP's force constants, with our own sum, agreed within 3% in two cells.", "cautions": ["Some of these results are doubtful; see the notes after them."], "at_300_k_w_per_m_k": 0.671, "its_standard_error_over_the_cells": 0.02, "by_cell_at_300_k_w_per_m_k": {"1": 0.661, "2": 0.66, "3": 0.644, "4": 0.661, "5": 0.647, "6": 0.755}, "thermal_diffusivity_at_300_k_mm2_per_s": 0.298, "by_temperature_w_per_m_k": {"100 K": 0.354, "150 K": 0.473, "200 K": 0.56, "250 K": 0.624, "300 K": 0.671, "400 K": 0.734, "500 K": 0.771, "600 K": 0.794}, "notes_on_the_results": {"cautions": ["In cell 6, some interpolated modes away from Γ are imaginary, and are left out."]}}, "minimum_thermal_conductivity": {"method": "Cahill and Pohl's formula, for comparison, with the speeds of sound from Voigt's averages of VASP's r²SCAN+rVV10 elastic constants. For those a learned potential proposed how the ions follow a strain.", "known_error": "For about 75 oxides and nitrides, the value at 300 K was a median 1.0 times the measured one, and 0.7 to 1.6 for eight in ten. Such cells' Young's moduli average about a fifth under the measured ones, so the speeds are probably a tenth low.", "longitudinal_and_transverse_speeds_km_per_s": [4.06, 2.22], "at_300_k_w_per_m_k": 0.77, "at_high_temperature_w_per_m_k": 0.83}, "thermodynamics": {"method": "Our harmonic sums over the same r²SCAN+rVV10 modes of our DFT code, at constant volume.", "known_error": "They weren't checked against measurements. They leave out anharmonicity, expansion, the glass transition and the configurational entropy.", "heat_capacity_j_per_g_k": {"100 K": 0.126, "150 K": 0.183, "200 K": 0.227, "250 K": 0.261, "300 K": 0.287, "400 K": 0.321, "500 K": 0.341, "600 K": 0.353}, "vibrational_entropy_at_300_k_j_per_k_and_mole_of_atoms": 20.5, "zero_point_energy_mev_per_atom": 71.1}, "vibrations": {"method": "Our sums over the same harmonic r²SCAN+rVV10 modes and Allen–Feldman diffusivities of our DFT code, with the cells pooled. A participation ratio is 1 where all atoms share a mode's energy equally.", "known_error": "They weren't checked against measurements. In four cells of various glasses, VASP's wavenumbers agreed within about 5 cm⁻¹ (root mean square). So small a cell describes the lowest band poorly, and overstates a localised mode's participation ratio.", "columns": ["per cent of the modes", "their mean diffusivity in mm²/s", "per cent of the conductivity at 300 K", "their mean participation ratio at Γ", "per cent of the infrared intensity at Γ, by the Born charges of every cell"], "by_wavenumber_per_cm": {"0 to 100": [11.3, 0.488, 24.8, 0.25, 0.8], "100 to 200": [18.1, 0.319, 25.1, 0.33, 4.3], "200 to 300": [15.9, 0.268, 17.2, 0.37, 12.3], "300 to 400": [13.3, 0.264, 12.7, 0.33, 15.1], "400 to 500": [12.1, 0.205, 7.8, 0.25, 13.1], "500 to 600": [7.6, 0.185, 3.7, 0.18, 14.4], "600 to 700": [8.7, 0.233, 4.3, 0.21, 24.0], "700 to 800": [4.6, 0.217, 1.7, 0.19, 9.8], "800 to 900": [4.1, 0.345, 1.9, 0.21, 3.6], "900 to 1000": [4.0, 0.18, 0.8, 0.13, 2.6], "1000 to 1100": [0.2, 0.041, 0.0, 0.07, 0.0]}}, "dielectric_response": {"method": "Perturbation theory in r²SCAN+rVV10 by our DFT code, on a shifted 2×2×2 mesh, with the ions' part from the harmonic modes at Γ. One soft mode can dominate that part in a cell, so these are medians over every cell.", "known_error": "These weren't themselves checked against measurements. In 356 oxide cells both constants were a median 2% above those of a method in VASP, whose static constant erred by about 25% against measured oxides. That one was 1.6 to 1.8 times too high for five of nine films with much La or Zr, and only 0.4 to 0.6 of the four highest measured constants, those of Nb₂O₅, SrTa₂O₆, LaLuO₃ and a bismuth borate.", "electronic_dielectric_constant": 4.26, "static_dielectric_constant": 18.3, "mean_born_charges_e": {"Hf": 5.45, "O": -2.46, "Ta": 6.03}}, "run_times": ["r²SCAN+rVV10 relaxation, perturbation theory with a field and Allen–Feldman sums in our DFT code, 6 runs (102 atoms): 650 to 757 s each on 16 vCPUs (AMD EPYC)."]}